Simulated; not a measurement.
{"formula": "Sc4Mo2Ge3C3", "space_group": "C2/c", "property": "Bader charges", "method": {"name": "r²SCAN, with Bader's analysis of the density", "program": "our DFT code", "known_error": "In our tests on over 100 crystals, our DFT code's and VASP's mean charges of an element differed by 0.01 e in the median, and by about 0.3 e at most, in perchlorates, where our DFT code's match a calculation with all the electrons."}, "notes": ["A Bader charge is not an oxidation state: in a salt it's usually smaller, and in an alloy it also counts how the atoms share the space.", "Our own script averages the atoms' charges, and gives any maximum of the density on a bond between two like atoms of a non-metal or metalloid to those atoms.", "Electrons between the atoms, as in an electride, count as an atom's unless the density has a maximum there."], "structure": {"cell": {"a": 9.669, "b": 5.626, "c": 13.593, "beta": 103.65}, "sites": [["Sc", "8f", 0.1149, 0.0757, 0.0969], ["Sc", "8f", 0.2138, 0.0888, 0.4028], ["Mo", "8f", 0.0635, 0.4117, 0.9218], ["Ge", "4e", 0, 0.8557, 0.25], ["Ge", "8f", 0.1393, 0.4481, 0.2488], ["C", "4c", 0.25, 0.25, 0], ["C", "8f", 0.0795, 0.2609, 0.4998]], "relaxed_in": "r²SCAN", "starting_structure": "a calculated one from the Open Quantum Materials Database"}, "values": {"mean_charges_e": {"Sc": 1.61, "Mo": 0.96, "Ge": -0.95, "C": -1.84}, "mean_basin_volumes_Å3": {"Sc": 10.2, "Mo": 14.4, "Ge": 23.1, "C": 13.5}}, "ground_state": {"method": "r²SCAN", "program": "our DFT code", "energy_above_hull_meV_per_atom": 0, "magnetic_order": "none"}, "run_times": {"this_property": ["Our DFT code, r²SCAN single point with Bader charges (24 atoms, 300 k-points): 49 s on 16 vCPUs (Intel Xeon)."]}}